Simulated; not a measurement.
{"formula": "BeSO4", "space_group": "I-4", "property": "the formation energy and the cohesive energy", "method": {"name": "the RPA on formation and cohesion, starting from the crystal as relaxed in r²SCAN", "program": "VASP 6.6.1", "as_run": ["VASP calculated the energy by the RPA, with exact exchange, on r²SCAN's orbitals, for the structure that r²SCAN relaxed, and moved no atom."], "by_quantity": ["formation energy, cohesive energy: RPA"], "in_general": "Exact exchange plus correlation in the random-phase approximation (RPA), on r²SCAN's orbitals, for the relaxed crystal, its elements and most free atoms, without vibrations. It takes metals and magnets. In our tests it missed 41 measured formation enthalpies by 0.05 eV per atom on average, and r²SCAN by 0.07. Twelve light insulators' cohesive energies were 0.1 to 0.4 eV per atom below the measurements in Goldzak et al. (2022). VASP gives the exchange and correlation energies. In a second check, our DFT code repeats them for the crystal and most elements, but no free atom. Our own scripts combine and extrapolate runs with several cutoffs, k-meshes, boxes and frozen cores.", "caveats": ["In our tests the RPA bound most nonmagnetic oxides and fluorides too weakly, usually by under 0.1 eV per atom, and at worst by about 0.2.", "The error is judged from the changes with the k-mesh and from tests against a second program. The cohesive energy's error also has an allowance for the free atoms, which is largest, and partly a guess, for an open d shell. Both errors leave out the RPA's own error.", "The RPA's orbitals, r²SCAN's and not PBEsol's, were chosen here partly because they matched measured energies and volumes slightly better, in tests that may have included this crystal."]}, "notes": ["VASP calculated the energy by the RPA, with exact exchange, on r²SCAN's orbitals, for the structure that r²SCAN relaxed, and moved no atom.", "The error is judged from the changes with the k-mesh and from tests against a second program. The cohesive energy's error also has an allowance for the free atoms, which is largest, and partly a guess, for an open d shell. Both errors leave out the RPA's own error. Between two forms of one formula the elements cancel, which usually leaves an error of 0.01 to 0.025 eV per atom. The calculations went as far as 54 k-points for BeSO₄, with reduced cutoffs on the finest mesh."], "values": {"formation_energy_by_the_RPA_in_eV_per_atom": -1.96, "cohesive_energy_by_the_RPA_in_eV_per_atom": 4.59}, "structure": {"cell": {"a": 4.494, "c": 6.913}, "sites": [["Be", "2a", 0, 0, 0], ["S", "2c", 0, 0.5, 0.25], ["O", "8g", 0.1371, 0.2665, 0.13]], "relaxed_in": "r²SCAN", "starting_structure": "a measured one from the Crystallography Open Database"}, "notes_on_the_results": {"notes": ["Formation energy by the RPA: −1.96 ± 0.03 eV per atom, from hcp Be (space group P6_3/mmc), orthorhombic S₈ (space group Fddd) and O₂ molecules, whose energies were found beforehand. That form of S is over our size limit for this set-up of the RPA, so its energy is taken as that of rhombohedral S₆ (space group R-3), less the 40 meV per atom by which r²SCAN+rVV10 puts that above it. Solid Be and S are as r²SCAN+rVV10 relaxed them.", "r²SCAN itself gives a formation energy of −1.979 eV per atom. In our tests the RPA bound most nonmagnetic oxides and fluorides too weakly, usually by under 0.1 eV per atom, and at worst by about 0.2.", "Cohesive energy by the RPA: 4.59 ± 0.05 eV per atom, from free atoms, without zero-point motion. For comparison, it gives 3.19 for hcp Be, 2.73 for orthorhombic S₈ and 2.46 for O₂ molecules, in eV per atom.", "r²SCAN itself gives a cohesive energy of 5.00 eV per atom. On the same structure as the RPA, exact exchange alone gives 2.8 eV per atom."], "on_the_method": {"uncertainty_of_the_calculation": {"formation energy": "0.03 eV per atom", "cohesive energy": "0.05 eV per atom"}}}, "run_times": {"this_calculation": ["Choice of k-meshes: 1 s on 4 vCPUs (AMD EPYC).", "VASP, r²SCAN ground state, 4 runs (6 atoms): from 12 s (2×2×2 k-mesh) to 96 s (864 k-points) on 16 vCPUs (AMD EPYC), summing to 2.4 min.", "VASP, RPA@r²SCAN total energy with its ground state (6 atoms, 2×2×2 k-mesh, 640 eV cutoff, all bands, 427 eV response cutoff): 8.9 min on 16 vCPUs (AMD EPYC).", "VASP, RPA@r²SCAN total energy at reduced cutoffs with its ground state, 3 runs (6 atoms, 480 eV cutoff, bands to 220 eV, 150 eV response cutoff): from 32 s (2×2×2 k-mesh) to 2.5 min (54 k-points) on 16 vCPUs (AMD EPYC), summing to 4.3 min.", "Together these used 4.2 vCPU-hours."]}}